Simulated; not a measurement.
{"formula": "Zr3Al2O", "space_group": "P4_132", "property": "plasma frequency and Fermi velocity", "method": {"name": "r²SCAN", "program": "The DFT code and BoltzTraP2 26.3.1", "known_error": "In our tests on 28 metals, its plasma frequencies missed the measured ones by 13% in the median and were mostly too high, most of all in the magnets Fe and FeSn, at 1.7 and 2.6 times the measured."}, "notes": ["BoltzTraP2 interpolated the bands from 385 irreducible k-points. The sums over the Fermi surface are at 300 K, without spin–orbit coupling. The plasma frequency is Drude's, unscreened. All electrons are taken to have one mean free path λ, which isn't calculated. Correlations that make electrons heavier are left out."], "values": {"plasma_frequency_eV": 1.76, "rms_fermi_velocity_1e5_m_per_s": 2.73, "resistivity_times_mean_free_path_1e-16_ohm_m2": 46.8}, "structure": {"cell": {"a": 7.368}, "sites": [["Zr", "12d", 0.125, 0.2055, 0.4555], ["Al", "8c", 0.0722, 0.0722, 0.0722], ["O", "4a", 0.375, 0.375, 0.375]], "relaxed_in": "r²SCAN", "starting_structure": "a calculated one from the Alexandria database"}, "ground_state": {"method": "r²SCAN", "program": "dft", "energy_above_hull_meV_per_atom": 4, "magnetic_order": "none"}, "notes_on_the_results": {"notes": ["On their own k-mesh, these sums have 0.26 states per eV and atom at the Fermi level."]}, "run_times": {"this_property": ["r²SCAN single point with band energies, 9 runs (24 atoms, 108 k-points): from 11 s (bands at 19 k-points) to 95 s (bands at 385 k-points) on 16 vCPUs (AMD EPYC), summing to 9.1 min.", "BoltzTraP2, band interpolation and Boltzmann transport, 5 runs (24 atoms): from 2 s (8 bands, 19 irreducible k-points) to 6 s (8 bands, 385 irreducible k-points) on 4 vCPUs (Intel Xeon), summing to 15 s.", "Together these used 2.4 vCPU-hours."]}}